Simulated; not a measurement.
{"formula": "Sr2MgUO6", "space_group": "P2_1/c", "property": "refractive index and optical absorption", "method": {"name": "r²SCAN with spin–orbit coupling, by independent particles, with the shift that would give HSE06's gap without the coupling, and without excitons, local fields or phonons", "program": "dft", "known_error": "In our tests it missed 15 measured gaps of compounds of Tl, Pb or Bi by 0.4 eV on average, mostly too low, and eight refractive indices were 4% too high."}, "notes": ["Each transition is smeared by 0.1 eV, which limits how well an onset is placed.", "The remaining notes are on the crystal's structure and ground state.", "Where empty 5f levels set the gap, that in r²SCAN can be far narrower than a hybrid functional's, and we haven't tested it against measurement.", "With spin–orbit coupling a gap in r²SCAN is usually too narrow, so it needn't be nearer the real one than the gap without."], "caution": "Some of these results are doubtful; see the notes after them.", "structure": {"cell": {"a": 5.789, "b": 5.823, "c": 10.009, "beta": 125.16}, "sites": [["Sr", "4e", 0.2412, 0.0332, 0.7487], ["Mg", "2a", 0, 0, 0], ["U", "2d", 0.5, 0, 0.5], ["O", "4e", 0.1779, 0.2122, 0.462], ["O", "4e", 0.2468, 0.7167, 0.4592], ["O", "4e", 0.3268, 0.0186, 0.2518]], "relaxed_in": "r²SCAN", "starting_structure": "a calculated one from the Materials Project"}, "values": {"refractive_index_at_long_wavelengths": 1.94, "electronic_permittivity": 3.75, "refractive_index_at_589_nm": 1.97, "refractive_index_at_589_nm_by_polarisation": {"at 14° from c": 1.97, "along b": 1.97, "at 22° from a": 1.98}, "birefringence_at_long_wavelengths": 0.013, "birefringence_at_589_nm": 0.014, "abbe_number": 34, "onset_of_direct_absorption_at_1_per_μm_eV": 3.86, "onset_above_band_gap_eV": 0.12, "onset_of_direct_absorption_at_10_per_μm_eV": 5.13, "direct_absorption_at_589_nm_per_μm": 0, "efficiency_of_an_ideal_solar_cell_0.5_μm_thick_by_direct_absorption_percent": 0.2}, "ground_state": {"method": "r²SCAN", "program": "dft", "energy_above_hull_meV_per_atom": 9, "magnetic_order": "none"}, "notes_on_the_results": {"notes": ["Every transition is moved up by 1.65 eV, which without the coupling would make the least direct gap 4.04 eV, as in HSE06. The coupling narrows r²SCAN's least direct gap by 0.29 eV, to 2.10 eV, which the shift makes 3.75 eV. It narrows r²SCAN's band gap by 0.30 eV, and the same change turns the 4.04 eV in HSE06 into 3.74 eV.", "Some polarisation reaches 1 per μm at 3.82 eV, and at 3.97 eV all of them do, a spread of 0.14 eV. The first polarisation lies at 15° from a and the last along b, 90° apart.", "Up to 11 eV, the mean ε₂, smoothed, has peaks of 2.9 at 5.8 eV, 3.0 at 7.1 eV and 4.6 at 8.1 eV.", "Without the coupling, by the same functional and shift, absorption would reach 1 per μm at 4.84 eV, which is 0.80 eV above its band gap of 4.04 eV; the spread between polarisations would be 0.36 eV; the index at 589 nm would be 1.98; the Abbe number would be 34.4; a film's efficiency would be 0.0%.", "With an empty 5f shell, the real absorption can begin far under HSE06's gap. UO₃'s begins about 1 eV under it (Wei et al., Chem. Sci. 16, 6744, 2025), and uranyl salts absorb from 2.5 eV (Skrodzki et al., Sci. Rep. 8, 11629, 2018), though our HSE06 gives UO₂F₂ a gap of 5.0 eV. r²SCAN misplaces the f levels of uranium, so the transitions from or to them are unreliable."]}, "run_times": {"this_property": ["r²SCAN single point (20 atoms, 36 k-points): 13 s on 4 vCPUs (AMD EPYC).", "HSE06 single point with band energies (20 atoms, 36 k-points, bands at 9 k-points): 2.7 min on 16 vCPUs (AMD EPYC).", "r²SCAN+SOC single point with band energies (20 atoms, 36 k-points, with a search for the band edges over many further k-points): 8.4 min on 16 vCPUs (AMD EPYC).", "r²SCAN+SOC single point with independent-particle optics (20 atoms, 32 k-points, 864-point k-mesh for the optics, 208 empty bands): 28 min on 32 vCPUs (AMD EPYC).", "r²SCAN single point with independent-particle optics (20 atoms, 32 k-points, 864-point k-mesh for the optics, 104 empty bands): 2.8 min on 16 vCPUs (AMD EPYC).", "r²SCAN single point with independent-particle optics (20 atoms, 75 k-points, 104 empty bands): 8.5 min on 4 vCPUs (AMD EPYC).", "Together these used 19 vCPU-hours."]}}